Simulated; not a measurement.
{"formula": "Sc6PSe2S3", "space_group": "C2/m", "property": "orbital make-up of the electronic states", "method": {"name": "r²SCAN, with Löwdin's projections of the states", "program": "our DFT code", "known_error": "In our tests on 61 crystals, our DFT code and VASP agreed within 0.05 eV on a centre and 1 point on a share nine times in ten, but another choice of orbitals often changes a share by 10 to 60% of itself, and typically moves a centre by 0.1 eV, or by 0.3 for an early metal's d and 0.7 for a metal's p."}, "notes": ["Our DFT code projects the states on free atoms' orbitals, made orthogonal by Löwdin's method, and our own script averages over energy, so counts and shares are approximate.", "A shell's centre is the mean energy of the middle 80% of its filled states, over all its element's atoms, and its marks are the means around their 10% and 90% points. Its count includes its share of the bonds, so a formally empty shell has one too.", "Energies are from the Fermi level, and states are counted down to −17 eV. A shell may have gaps between its marks, so its centre is a mean and needn't be a level. Weight in a distant band can pull a mark far out, and the centre too.", "Densities of states are of both spins, and are converged to about 5%, except beside narrow peaks and in dips. Those at the Fermi level are averaged over about 0.1 eV, so beside a steep edge they take in its tail.", "The rest of the states lies in shells that aren't named, such as most elements' outer s, or in no orbital, as between the atoms. Most metals' empty p shells aren't projected on, so their neighbours' counts and shares take in part of that weight.", "The d shell of Sc is wide enough to take in part of the neighbours' states, so its weight in the filled states and at the Fermi level can be too high.", "These states are calculated without spin–orbit coupling, which would split Se 4p."], "values": {"filled_shells": {"Sc 3d": {"electrons_per_atom": 1.9, "centre_eV": -3.44, "lower_mark_eV": null, "upper_mark_eV": -0.3}, "P 3p": {"electrons_per_atom": 4.0, "centre_eV": -3.78, "lower_mark_eV": -5.7, "upper_mark_eV": -3.1}, "Se 4p": {"electrons_per_atom": 4.8, "centre_eV": -4.93, "lower_mark_eV": -6.5, "upper_mark_eV": -3.6}, "S 3p": {"electrons_per_atom": 4.8, "centre_eV": -5.6, "lower_mark_eV": -6.8, "upper_mark_eV": -4.3}}, "states_at_the_fermi_level_per_eV_per_atom": 0.39, "mean_states_per_eV_per_atom_in_ranges_from_the_fermi_level": {"−1.5 to 0 eV": 0.27, "−0.3 to 0 eV": 0.41, "0 to 0.3 eV": 0.44, "0 to 1.5 eV": 0.89}, "shares_at_the_fermi_level_percent": {"Sc 3d": 87, "Se 4p": 3, "S 3p": 3, "P 3p": 1, "the rest": 7}, "states_at_the_fermi_level_per_eV_per_atom_of_its_element": {"Sc 3d": 0.67, "P 3p": 0.041, "Se 4p": 0.061, "S 3p": 0.039}}, "structure": {"cell": {"a": 6.524, "b": 11.3, "c": 6.49, "beta": 109.56}, "sites": [["Sc", "4i", 0.2237, 0, 0.7414], ["Sc", "8j", 0.2416, 0.156, 0.2599], ["P", "2a", 0, 0, 0], ["Se", "4g", 0, 0.334, 0], ["S", "2d", 0, 0.5, 0.5], ["S", "4h", 0, 0.1723, 0.5]], "relaxed_in": "r²SCAN", "starting_structure": "a calculated one from the Alexandria database"}, "ground_state": {"method": "r²SCAN", "program": "our DFT code", "energy_above_hull_meV_per_atom": 27, "magnetic_order": "none"}, "notes_on_the_results": {"notes": ["Part of Sc 3d lies far down, among the s bands, which pull its lower mark down to −9.3 eV, so that isn't given as a value.", "Within 1.5 eV of the Fermi level the density of states, per eV and atom and averaged over about 0.1 eV, is highest (1.57) at the upper end of that range. Within 1.5 eV of the Fermi level it is lowest (0.087) at the lower end of that range."]}, "run_times": {"this_property": ["Our DFT code, r²SCAN single point with density of states (12 atoms, 294 k-points, 1,584-point k-mesh for the density of states): 53 s on 16 vCPUs (AMD EPYC)."]}}